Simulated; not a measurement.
{"formula": "K3Sc3CrTe8", "space_group": "R-3m", "property": "Bader charges", "method": {"name": "r²SCAN+rVV10, with Bader's analysis of the density", "program": "our DFT code", "known_error": "In our tests on over 100 crystals, our DFT code's and VASP's mean charges of an element differed by 0.01 e in the median, and by about 0.3 e at most, in perchlorates, where our DFT code's match a calculation with all the electrons."}, "notes": ["Sites are numbered by element in the order of the structure's list, and are given only where an element's atoms differ by 0.05 e or more.", "A Bader charge is not an oxidation state: in a salt it's usually smaller, and in an alloy it also counts how the atoms share the space.", "Our own script averages the atoms' charges, and gives any maximum of the density on a bond between two like atoms of a non-metal or metalloid to those atoms.", "Electrons between the atoms, as in an electride, count as an atom's unless the density has a maximum there.", "The values leave out spin–orbit coupling.", "The remaining notes are on the crystal's structure and ground state.", "r²SCAN+rVV10 can give a metal moments that are too large, or that the real one lacks, and can choose the wrong order."], "values": {"mean_charges_e": {"K": 0.79, "Sc": 1.69, "Cr": 1.05, "Te": -1.06}, "charges_of_unlike_sites_e": {"Te1": -1.18, "Te2": -1.02}, "mean_basin_volumes_Å3": {"K": 22.8, "Sc": 11.7, "Cr": 12.8, "Te": 45.5}}, "structure": {"cell": {"a": 8.228, "c": 25.143}, "sites": [["K", "9d", 0.5, 0, 0.5], ["Sc", "9e", 0.5, 0, 0], ["Cr", "3a", 0, 0, 0], ["Te", "6c", 0, 0, 0.266], ["Te", "18h", 0.1609, 0.8391, 0.0647]], "relaxed_in": "r²SCAN+rVV10", "starting_structure": "a calculated one from the Alexandria database"}, "ground_state": {"method": "r²SCAN+rVV10", "program": "our DFT code", "energy_above_hull_meV_per_atom": 46, "magnetic_order": "antiferromagnetic"}, "notes_on_the_results": {"notes": ["The basins leave out 2% of the cell, where the density is under 0.001 electrons per bohr³.", "The remaining notes are on the crystal's structure and ground state.", "The ground state's Fermi level lies about 0.6 eV below a gap of about 0.7 eV, with 2 holes between them for every 30 atoms.", "Spin–orbit coupling takes the ground state's density of states at the Fermi level from 0.15 to 0.20 per eV per atom."]}, "run_times": {"this_property": ["Our DFT code, r²SCAN+rVV10 single point with Bader charges (30 atoms, 100 k-points, spin-polarised): 3.0 min on 16 vCPUs (Intel Xeon)."]}}